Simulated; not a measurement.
{"formula": "Sr3Ce2ThN6", "space_group": "C2/m", "property": "relaxed structure and formation energy", "method": {"name": "r²SCAN", "program": "our DFT code", "known_error": "On compounds other than oxides and halides in our tests, it missed measured formation enthalpies by 0.06 eV per atom and volumes by 1.6% on average. Its competing phases and elements may have used any of our builds. Put on one zero, their energies agreed within 0.13 meV per atom in nine of ten, but about one magnetic run in fifty ended in another state."}, "notes": ["A learned potential took the relaxation's first steps, and DFT finished it. No distortion of lower symmetry was looked for, except any that an order of spins or orbitals brings, so the crystal may be unstable against one.", "The values with spin–orbit coupling rest on a further run, with no atom moved. All the others leave it out. In our tests on ThN and ThTe, the coupling raised the formation energy by 0.01 eV per atom in our DFT code, but by 0.06 and 0.03 in VASP.", "The hull is built from a list of measured and predicted phases of these elements, in the same method. Most of those were relaxed by a learned potential and then loosely by DFT, which in a few left the potential's cell as it was.", "In our tests the cohesive energies of Th to Cm missed by up to 1 eV per atom.", "A label such as Sr1 counts that element's sites, in the structure's order.", "The formation energy is relative to fcc Sr (ferromagnetic in r²SCAN, unlike the real metal; the moments lower that metal by about 8 meV per Sr atom), fcc Ce, fcc Th and N₂ molecules.", "Our list of phases has no other structure of this formula, so none was compared.", "Thorium has no stable isotope, so this crystal is radioactive.", "The gap in r²SCAN is typically 20 to 30% too narrow, by our tests.", "With spin–orbit coupling a gap in r²SCAN is usually too narrow, so it needn't be nearer the real one than the gap without."], "structure": {"cell": {"a": 6.353, "b": 11.003, "c": 6.381, "beta": 109.37}, "sites": [["Sr", "2a", 0, 0, 0], ["Sr", "4g", 0, 0.3313, 0], ["Ce", "4h", 0, 0.1664, 0.5], ["Th", "2d", 0, 0.5, 0.5], ["N", "4i", 0.2316, 0, 0.7084], ["N", "8j", 0.2383, 0.3312, 0.7084]], "relaxed_in": "r²SCAN", "before_relaxation": {"source": "a calculated one from the Alexandria database", "space_group": "C2/m", "cell": {"a": 6.376, "b": 11.046, "c": 6.402, "beta": 109.36}, "sites": [["Sr", "2a", 0, 0, 0], ["Sr", "4g", 0, 0.3314, 0], ["Ce", "4h", 0, 0.1665, 0.5], ["Th", "2d", 0, 0.5, 0.5], ["N", "4i", 0.2317, 0, 0.7074], ["N", "8j", 0.2378, 0.3314, 0.7074]]}}, "values": {"formation_energy_eV_per_atom": -1.442, "energy_above_hull_meV_per_atom": 3, "cohesive_energy_eV_per_atom": 5.44, "band_gap_eV": 1.39, "gap_is_direct": false, "least_direct_gap_eV": 1.41, "density_g_per_cm3": 6.78, "volume_Å3_per_atom": 17.53, "magnetic_order": "none", "formation_energy_with_spin_orbit_eV_per_atom": -1.446, "band_gap_with_spin_orbit_eV": 1.19, "least_direct_gap_with_spin_orbit_eV": 1.23, "dimensions_of_bonding": 3, "is_polar": false, "nearest_neighbours_Å": {"Ce–N": 2.45, "Th–N": 2.48, "Sr–N": 2.71}, "neighbours": {"Sr1": "6 N (2 at 2.73 and 4 at 2.76 Å) [SrN₆ octahedron, angles 83 to 97°]", "Sr2": "6 N (2 at 2.71, 2 at 2.76 and 2 at 2.78 Å) [SrN₆ octahedron, angles 83 to 98°]", "Ce": "6 N at 2.45 Å, 3 Ce (1 at 3.66 and 2 at 3.67 Å), 3 Th at 3.67 Å and 6 Sr (2 at 3.67 and 4 at 3.68 Å) [CeN₆ octahedron, angles 83 to 96°]", "Th": "6 N (4 at 2.48 and 2 at 2.49 Å), 6 Ce at 3.67 Å and 6 Sr (2 at 3.68 and 4 at 3.69 Å) [ThN₆ octahedron, angles 83 to 97°]", "N1": "2 Ce at 2.45 Å, 1 Th at 2.49 Å and 3 Sr (1 at 2.73 and 2 at 2.78 Å)", "N2": "2 Ce at 2.45 Å, 1 Th at 2.48 Å and 3 Sr (1 at 2.71 and 2 at 2.76 Å)"}, "shortest_distances_of_other_pairs_Å": {"Sr–Sr": 3.64}, "lowest_mixture_of_other_formulas": [{"formula": "SrCeN2", "space_group": "R-3m", "share_of_atoms": 0.667, "formation_energy_eV_per_atom": -1.399, "structure_is_from": "the Materials Project"}, {"formula": "SrThN2", "space_group": "R-3m", "share_of_atoms": 0.333, "formation_energy_eV_per_atom": -1.535, "structure_is_by_analogy": true}], "energy_above_that_mixture_meV_per_atom": 3}, "repeats": [{"of": "relaxation and ground state", "report": ["VASP relaxed Sr₃Ce₂ThN₆ again in r²SCAN, from our DFT code's structure but with its own starting spins, with VASP's own PAW files and energies of the elements. Our DFT code's values are in brackets.", "It has space group C2/m, with a = 6.354 Å (6.353 Å), b = 11.006 Å (11.003 Å), c = 6.382 Å (6.381 Å), β = 109.37° (109.37°), and no atom shifted by more than 0.002 Å within the cell.", "Formation energy: −1.444 eV per atom (−1.442).", "Volume: 17.54 Å³ per atom (17.53).", "Gap: 1.37 eV (1.39)."], "run_times": {"this_calculation": ["The learned potential PET-OMat, finite-difference Hessian to precondition DFT's relaxation (12 atoms): 13 s on 4 vCPUs (AMD EPYC)."]}}], "notes_on_the_results": {"notes": ["Through its 6 N, each Sr shares edges with 6 Sr, 4 Ce and 2 Th, and corners with 4 Ce and 2 Th. Through its 6 N, Ce shares edges with 6 Sr, 3 Ce and 3 Th, and corners with 6 Sr. Through its 6 N, Th shares edges with 6 Sr and 6 Ce, and corners with 6 Sr.", "No moments survive from a start with parallel spins.", "The band gap is indirect, from the zone-boundary point k = (0, 1, 0) to a point near k = (0.75, 0, −0.38). The least direct gap lies at the zone-boundary point k = (0, 1, 0). Here k is in the reciprocal axes of the conventional cell."]}, "run_times": {"relaxation_and_ground_state": ["The learned potential PET-MAD, first guess at the structure, which DFT may not use (12 atoms): 14 s on 4 vCPUs (AMD EPYC).", "Our DFT code, r²SCAN single point, 3 runs (12 atoms): from 7 s (3×3×3 k-mesh) to 25 s (192 k-points) on 4 vCPUs (AMD EPYC), summing to 49 s.", "Our DFT code, r²SCAN relaxation (12 atoms, 60 k-points, 5 steps): 11 s on 16 vCPUs (AMD EPYC).", "Our DFT code, r²SCAN single point with band energies (12 atoms, 36 k-points, bands at 85 k-points): 9 s on 16 vCPUs (AMD EPYC).", "Our DFT code, r²SCAN single point with band energies, 2 runs (12 atoms, 36 k-points): 8 s (bands at 15 k-points) and 14 s (bands at 36 k-points) on 4 vCPUs (AMD EPYC).", "Our DFT code, r²SCAN+SOC single point with band energies, 2 runs (12 atoms, 3×3×3 k-mesh): 9 s (with a search for the band edges over many further k-points) and 10 s (bands at 10 k-points) on 16 vCPUs (AMD EPYC).", "Together these used 16 vCPU-minutes."]}}